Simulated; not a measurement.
{"formula": "PbC12N4H10Br2", "space_group": "P-1", "property": "orbital make-up of the electronic states", "method": {"name": "r²SCAN+rVV10, with Löwdin's projections of the states", "program": "our DFT code", "known_error": "In our tests on 61 crystals, our DFT code and VASP agreed within 0.05 eV on a centre and 1 point on a share nine times in ten, but another choice of orbitals often changes a share by 10 to 60% of itself, and typically moves a centre by 0.1 eV, or by 0.3 for an early metal's d and 0.7 for a metal's p."}, "notes": ["Our DFT code projects the states on free atoms' orbitals, made orthogonal by Löwdin's method, and our own script averages over energy, so counts and shares are approximate.", "A shell's centre is the mean energy of the middle 80% of its filled states, over all its element's atoms, and its marks are the means around their 10% and 90% points. Its count includes its share of the bonds, so a formally empty shell has one too.", "Energies are from the valence-band top, and states are counted down to −12 eV, or −17 for Pb 6s. A shell may have gaps between its marks, so its centre is a mean and needn't be a level. Weight in a distant band can pull a mark far out, and the centre too.", "The shares of the highest filled and the lowest empty state are means over any states that are degenerate with them. Those within 0.3 eV can differ, since a flatter band nearby can outweigh that state.", "The rest of the states lies in shells that aren't named, such as most elements' outer s, or in no orbital, as between the atoms.", "These states are calculated without spin–orbit coupling, which would split Br 4p and Pb 6p."], "caution": "Some of these results are doubtful; see the notes after them.", "values": {"filled_shells": {"Pb 6s": {"electrons_per_atom": 2.0, "centre_eV": -6.07, "lower_mark_eV": -8.2, "upper_mark_eV": -0.2}, "Pb 6p": {"electrons_per_atom": 1.1, "centre_eV": -2.49, "lower_mark_eV": -4.1, "upper_mark_eV": -1.8}, "C 2p": {"electrons_per_atom": 2.7, "centre_eV": -5.5, "lower_mark_eV": -10.0, "upper_mark_eV": -1.8}, "N 2p": {"electrons_per_atom": 3.4, "centre_eV": -4.31, "lower_mark_eV": -9.3, "upper_mark_eV": -0.8}, "H 1s": {"electrons_per_atom": 0.7, "centre_eV": -6.4, "lower_mark_eV": -10.3, "upper_mark_eV": -3.2}, "Br 4p": {"electrons_per_atom": 5.5, "centre_eV": -1.59, "lower_mark_eV": -2.8, "upper_mark_eV": -0.6}}, "shares_within_0.3_eV_of_the_valence_band_top_percent": {"Br 4p": 57, "Pb 6s": 17, "N 2p": 16, "C 2p": 3, "H 1s": 1, "the rest": 5}, "shares_within_0.3_eV_of_the_conduction_band_bottom_percent": {"C 2p": 67, "N 2p": 29, "Br 4p": 1, "Pb 6p": 1, "the rest": 3}, "shares_of_the_highest_filled_state_percent": {"Br 4p": 59, "Pb 6s": 17, "N 2p": 15, "C 2p": 3, "H 1s": 1, "the rest": 4}, "shares_of_the_lowest_empty_state_percent": {"C 2p": 68, "N 2p": 28, "Pb 6p": 1, "the rest": 2}}, "structure": {"cell": {"a": 4.106, "b": 9.303, "c": 10.614, "alpha": 108.6, "beta": 94.8, "gamma": 91.84}, "sites": [["Pb", "1a", 0, 0, 0], ["C", "2i", 0.0389, 0.4074, 0.8062], ["C", "2i", 0.0929, 0.3061, 0.876], ["C", "2i", 0.1729, 0.6383, 0.3114], ["C", "2i", 0.2418, 0.5304, 0.3823], ["C", "2i", 0.2452, 0.8805, 0.2795], ["C", "2i", 0.3155, 0.7867, 0.3551], ["N", "2i", 0.0463, 0.8351, 0.1653], ["N", "2i", 0.4851, 0.5581, 0.4728], ["H", "2i", 0.088, 0.425, 0.3542], ["H", "2i", 0.1579, 0.5209, 0.8421], ["H", "2i", 0.2541, 0.3376, 0.9684], ["H", "2i", 0.3534, 0.9959, 0.3086], ["H", "2i", 0.4804, 0.8258, 0.446], ["Br", "2i", 0.4489, 0.7902, 0.8299]], "relaxed_in": "r²SCAN+rVV10", "starting_structure": "a measured one from the Crystallography Open Database"}, "ground_state": {"method": "r²SCAN+rVV10", "program": "our DFT code", "energy_above_hull_meV_per_atom": 253, "magnetic_order": "none"}, "notes_on_the_results": {"notes": ["What a shell has below the lowest energy that is counted, as in the 2s bands of N, O and F, is left out, so its count can be short. That limit may run through a band here, so the marks and centres of C 2p and H 1s may depend on it.", "The remaining notes are on the crystal's structure and ground state.", "Spin–orbit coupling narrows the gap in r²SCAN+rVV10 little, if at all. In our tests on such compounds of Pb, Bi or Po, that gap was typically 20 to 30% narrower than HSE06's, which may itself be too wide."]}, "run_times": {"this_property": ["Our DFT code, r²SCAN+rVV10 single point with density of states (29 atoms, 54 k-points, 588-point k-mesh for the density of states): 62 s on 16 vCPUs (AMD EPYC)."]}}